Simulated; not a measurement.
{"material": "amorphous Al₀.₆Ta₀.₄O₁.₁₆N₀.₅ on Si", "family": "amorphous insulators on silicon, germanium and other cubic channels", "design": {"channel": "Si", "host": "Al", "guest": "Ta", "share": 0.4, "nitrogen": 0.3}, "what": "one periodic stack of amorphous Al₀.₆Ta₀.₄O₁.₁₆N₀.₅ and Si(001), with two interfaces", "formula": "Al29Ta19N28O65Si88", "method": "A stack is periodic, with two abrupt interfaces on Si(001), and has no native oxide, interlayer, hydrogen or fixed charge. The insulator has just enough extra anions to take the electrons of the faces' cut bonds. The insulator was melted and quenched between the faces by the learned potential PET-MAD, with every mass set to 25 u, under restraints that keep the channel whole, its back bonds free of anions, the anions apart and the film unpolarised. Then r²SCAN relaxed it for up to about eight steps at one k-point, with the channel's inner planes held, and lined up the two sides by the potentials at their atoms. The insulator's edges are medians over 6 cells of the glass alone, which PET-MAD quenched and r²SCAN relaxed. They are from PBE0 with 1/ε∞ of exact exchange, in one snapshot of PET-MAD's zero-point and 300 K vibrations. The channel's edges are HSE06's at r²SCAN's lattice, with the valence edge raised as spin–orbit coupling raises r²SCAN's. The code is our DFT code, but for the channel's lattice and spin–orbit shift and the glass's ε∞, which are VASP's.", "check_against_measurements": {"summary": "This method failed its check, against internal photoemission from one group on 12 channels and photoemission from seven groups on silicon. Between channels, a change in the insulator's conduction edge over the channel's valence edge was 0.68 eV off (root mean square), where 0.5 was allowed and predicting no change gives 0.70. A change of insulator was 0.69 eV off for electrons, against 0.64, and 0.87 for holes, against 0.92. Without silica, both were about twice as far off as predicting no change. Against internal photoemission, the conduction edges of insulators other than silica lay 0.5 eV too low on silicon, on average, and 0.5 eV too high on germanium. Barriers for holes were 0.7 eV too high on average, and Al₂O₃'s and HfO₂'s on silicon 0.9 to 2.3 eV too high. Nine of the alloy channels weren't compared, SiGe among them. The channel's gap, which the barrier for electrons subtracts, is unchecked, as are the density, the permittivity and the bonds.", "properties": {}}, "caveats": ["The potential feels no long-range field, and it sets where the ions near the interface end up, and so the interface's dipole. Melting eight pairs again in r²SCAN moved their mean barriers by up to 0.7 eV, and the standard errors leave that out.", "A stack has a gap if r²SCAN gives it over 0.3 eV at its one k-point. The others are averaged in, and the mean is unsound if they are the majority.", "By our own rule, a cell is partly crystallised if its cations' strongest Bragg peak is over half a perfect crystal's. Glassy ones have 0.15 to 0.4 of it, and some lie between.", "The hybrid's gaps of these glasses can miss those of real films by about 2 eV either way. Silica's is 9.9 eV against a measured 8.9 (Afanas'ev and Stesmans, 2000)."], "why_null": "On silicon, melts by this potential put the conduction edges of Al₂O₃, AlN and ZrO₂ 0.9 to 1.7 eV below those from internal photoemission, so such melts' barriers are left null where the cations are mostly Al or mostly Zr.", "against_photoemission": "This very pair wasn't compared. In the check's Al₂O₃ on Si, the insulator's conduction edge over the channel's valence edge is 1.37 eV below the median of 4 series of measurements (whose values span 0.6 eV), and the barrier for holes is 1.87 eV above the median of 6 series of measurements (whose values span 1.0 eV). Nitrogen moves the valence edge, and this design may miss by another amount.", "this_stack": {"electron_barrier_ev": null, "hole_barrier_ev": null, "r2scan_gap_at_one_k_point_ev": 1.204}, "mean_of_all_stacks": {"electron_barrier_ev": null, "hole_barrier_ev": null, "percent_with_a_gap": 60.0}, "partly_crystallised": false, "strongest_bragg_peak_of_the_cations": 0.196, "mean_atom_of_the_channel_faces": {"bonds_to_insulator_anions": 2.0, "bonds_to_insulator_cations": 0.062, "bonds_along_the_face": 0.0, "share_with_under_four_bonds": 0.0}, "largest_force_left_ev_angstrom": 0.078, "quench_ps": 13.8, "structure_from_learned_potential": {"lattice_angstrom": [[10.88, 0.0, 0.0], [0.0, 10.88, 0.0], [0.0, 0.0, 31.167]], "sites_fractional": [["Si", 0.9726, 0.9949, 0.4282], ["Si", 0.2754, 0.2825, 0.4512], ["Si", 0.0601, 0.535, 0.4418], ["Si", 0.2267, 0.7858, 0.4325], ["Si", 0.5422, 0.0078, 0.439], ["Si", 0.7183, 0.2478, 0.4338], ["Si", 0.4629, 0.495, 0.4377], ["Si", 0.7822, 0.7784, 0.433], ["Si", 0.1469, 0.3822, 0.3972], ["Si", 0.3766, 0.1248, 0.4033], ["Si", 0.1113, 0.8915, 0.384], ["Si", 0.3677, 0.6461, 0.3942], ["Si", 0.6081, 0.3873, 0.392], ["Si", 0.8696, 0.1466, 0.3914], ["Si", 0.6365, 0.8769, 0.3893], ["Si", 0.8904, 0.622, 0.3977], ["Si", 0.01, 0.2615, 0.3513], ["Si", 0.2578, 0.0111, 0.3504], ["Si", 0.9968, 0.7458, 0.3476], ["Si", 0.2554, 0.5091, 0.3495], ["Si", 0.4937, 0.2464, 0.3514], ["Si", 0.7561, 0.0084, 0.3475], ["Si", 0.5037, 0.7525, 0.3493], ["Si", 0.753, 0.5028, 0.3518], ["Si", 0.125, 0.125, 0.3054], ["Si", 0.375, 0.375, 0.3054], ["Si", 0.125, 0.625, 0.3054], ["Si", 0.375, 0.875, 0.3054], ["Si", 0.625, 0.125, 0.3054], ["Si", 0.875, 0.375, 0.3054], ["Si", 0.625, 0.625, 0.3054], ["Si", 0.875, 0.875, 0.3054], ["Si", 0.0, 0.0, 0.2618], ["Si", 0.25, 0.25, 0.2618], ["Si", 0.0, 0.5, 0.2618], ["Si", 0.25, 0.75, 0.2618], ["Si", 0.5, 0.0, 0.2618], ["Si", 0.75, 0.25, 0.2618], ["Si", 0.5, 0.5, 0.2618], ["Si", 0.75, 0.75, 0.2618], ["Si", 0.125, 0.375, 0.2182], ["Si", 0.375, 0.125, 0.2182], ["Si", 0.125, 0.875, 0.2182], ["Si", 0.375, 0.625, 0.2182], ["Si", 0.625, 0.375, 0.2182], ["Si", 0.875, 0.125, 0.2182], ["Si", 0.625, 0.875, 0.2182], ["Si", 0.875, 0.625, 0.2182], ["Si", 0.0, 0.25, 0.1745], ["Si", 0.25, 0.0, 0.1745], ["Si", 0.0, 0.75, 0.1745], ["Si", 0.25, 0.5, 0.1745], ["Si", 0.5, 0.25, 0.1745], ["Si", 0.75, 0.0, 0.1745], ["Si", 0.5, 0.75, 0.1745], ["Si", 0.75, 0.5, 0.1745], ["Si", 0.125, 0.125, 0.1309], ["Si", 0.375, 0.375, 0.1309], ["Si", 0.125, 0.625, 0.1309], ["Si", 0.375, 0.875, 0.1309], ["Si", 0.625, 0.125, 0.1309], ["Si", 0.875, 0.375, 0.1309], ["Si", 0.625, 0.625, 0.1309], ["Si", 0.875, 0.875, 0.1309], ["Si", 0.0037, 0.002, 0.0864], ["Si", 0.2539, 0.242, 0.0852], ["Si", 0.0014, 0.5002, 0.0852], ["Si", 0.2471, 0.748, 0.0876], ["Si", 0.503, 0.003, 0.0871], ["Si", 0.7485, 0.2508, 0.0859], ["Si", 0.5049, 0.4991, 0.0864], ["Si", 0.7489, 0.7478, 0.0858], ["Si", 0.1267, 0.3675, 0.0428], ["Si", 0.3864, 0.1206, 0.0387], ["Si", 0.1306, 0.8762, 0.0423], ["Si", 0.3737, 0.6233, 0.0456], ["Si", 0.6334, 0.3807, 0.0395], ["Si", 0.8786, 0.1292, 0.0431], ["Si", 0.6243, 0.8785, 0.0436], ["Si", 0.8727, 0.6239, 0.04], ["Si", 0.9855, 0.2662, 0.996], ["Si", 0.2869, 0.9628, 0.9974], ["Si", 0.9737, 0.7811, 0.0014], ["Si", 0.2704, 0.4764, 0.0022], ["Si", 0.4869, 0.281, 0.9957], ["Si", 0.7658, 0.9915, 0.0008], ["Si", 0.4845, 0.761, 0.0024], ["Si", 0.7756, 0.481, 0.9902], ["N", 0.382, 0.8532, 0.9729], ["O", 0.1612, 0.3196, 0.8005], ["Al", 0.0872, 0.4647, 0.6275], ["O", 0.2648, 0.6972, 0.8956], ["O", 0.8409, 0.6834, 0.6916], ["O", 0.1683, 0.7893, 0.6933], ["O", 0.9282, 0.1294, 0.6298], ["O", 0.9334, 0.3909, 0.6311], ["Al", 0.6896, 0.3882, 0.827], ["O", 0.5504, 0.94, 0.4849], ["N", 0.8245, 0.5303, 0.5227], ["Ta", 0.5901, 0.1268, 0.6849], ["O", 0.3554, 0.2182, 0.8943], ["Al", 0.4271, 0.3925, 0.5291], ["N", 0.4171, 0.7222, 0.744], ["Al", 0.2439, 0.475, 0.8092], ["Al", 0.2625, 0.0911, 0.9105], ["N", 0.356, 0.2005, 0.6292], ["Al", 0.3586, 0.242, 0.7564], ["N", 0.5885, 0.9379, 0.6889], ["O", 0.9196, 0.9909, 0.8973], ["O", 0.4926, 0.5082, 0.9025], ["N", 0.477, 0.9003, 0.8053], ["Ta", 0.4748, 0.5515, 0.7662], ["O", 0.6463, 0.6906, 0.5624], ["N", 0.7372, 0.508, 0.9383], ["Al", 0.9813, 0.1383, 0.9046], ["Ta", 0.6665, 0.2664, 0.5357], ["Ta", 0.9702, 0.5806, 0.5466], ["O", 0.3134, 0.6872, 0.5422], ["Al", 0.0936, 0.2348, 0.7568], ["N", 0.9706, 0.7314, 0.8635], ["Ta", 0.4423, 0.1136, 0.587], ["Ta", 0.0667, 0.7107, 0.6513], ["O", 0.0279, 0.0384, 0.4751], ["O", 0.7087, 0.5466, 0.6387], ["O", 0.8674, 0.8847, 0.9826], ["O", 0.5885, 0.1141, 0.6249], ["O", 0.6935, 0.1002, 0.5324], ["Al", 0.8583, 0.5072, 0.6654], ["Al", 0.5557, 0.5548, 0.661], ["O", 0.601, 0.51, 0.8024], ["O", 0.7967, 0.8874, 0.5411], ["O", 0.627, 0.1315, 0.4419], ["O", 0.7383, 0.7519, 0.9085], ["O", 0.3744, 0.3762, 0.9829], ["O", 0.3506, 0.9753, 0.7276], ["N", 0.8793, 0.9658, 0.7026], ["O", 0.7131, 0.8125, 0.6327], ["Al", 0.3566, 0.3699, 0.6251], ["O", 0.1012, 0.5515, 0.8099], ["O", 0.1557, 0.6565, 0.4554], ["O", 0.6145, 0.0626, 0.8724], ["N", 0.027, 0.7366, 0.5237], ["O", 0.0856, 0.4535, 0.5665], ["O", 0.7513, 0.3011, 0.787], ["O", 0.5399, 0.9297, 0.574], ["Al", 0.3972, 0.6084, 0.8736], ["O", 0.8446, 0.2473, 0.8989], ["N", 0.3353, 0.1391, 0.8088], ["O", 0.1975, 0.361, 0.6447], ["N", 0.3601, 0.614, 0.8153], ["Al", 0.7574, 0.6118, 0.7384], ["Ta", 0.1138, 0.6199, 0.9193], ["N", 0.8845, 0.8843, 0.4527], ["O", 0.8898, 0.3763, 0.9769], ["O", 0.3202, 0.0365, 0.5502], ["N", 0.4723, 0.6853, 0.6287], ["Ta", 0.187, 0.0285, 0.8185], ["O", 0.8526, 0.615, 0.7844], ["N", 0.0139, 0.739, 0.9499], ["O", 0.458, 0.4334, 0.6598], ["O", 0.7216, 0.7277, 0.4768], ["Ta", 0.5326, 0.8489, 0.6286], ["Ta", 0.9451, 0.5829, 0.8324], ["Ta", 0.9476, 0.8971, 0.5154], ["Ta", 0.4624, 0.0321, 0.8436], ["O", 0.5958, 0.3074, 0.865], ["O", 0.0193, 0.5501, 0.6733], ["Al", 0.1963, 0.7408, 0.5124], ["O", 0.0132, 0.8562, 0.6243], ["O", 0.085, 0.0826, 0.777], ["Ta", 0.7654, 0.8472, 0.6957], ["N", 0.7404, 0.1991, 0.696], ["N", 0.3766, 0.3952, 0.4702], ["N", 0.6825, 0.7806, 0.7482], ["N", 0.1923, 0.5363, 0.9607], ["Al", 0.3746, 0.8197, 0.9149], ["O", 0.2105, 0.8621, 0.8076], ["O", 0.0338, 0.2008, 0.9526], ["O", 0.7429, 0.2995, 0.5861], ["N", 0.1814, 0.6281, 0.6184], ["O", 0.374, 0.9321, 0.6361], ["N", 0.7168, 0.0732, 0.9575], ["O", 0.3038, 0.4119, 0.8584], ["Al", 0.3354, 0.6241, 0.5921], ["N", 0.2296, 0.8783, 0.4787], ["O", 0.4948, 0.7313, 0.8924], ["O", 0.8141, 0.4645, 0.8537], ["Al", 0.7478, 0.6728, 0.6058], ["Ta", 0.6666, 0.5976, 0.513], ["O", 0.9604, 0.243, 0.725], ["Al", 0.3408, 0.773, 0.7972], ["O", 0.0446, 0.469, 0.4892], ["Al", 0.463, 0.3499, 0.8968], ["O", 0.7481, 0.303, 0.4812], ["O", 0.5929, 0.5654, 0.7181], ["Al", 0.8938, 0.1237, 0.6874], ["N", 0.4846, 0.2383, 0.5466], ["Al", 0.6461, 0.9476, 0.5302], ["Al", 0.221, 0.2096, 0.6655], ["O", 0.4831, 0.1987, 0.7252], ["Al", 0.6193, 0.6335, 0.9226], ["O", 0.0056, 0.4929, 0.8949], ["Al", 0.8051, 0.3087, 0.7362], ["O", 0.8083, 0.4601, 0.7167], ["O", 0.5833, 0.4425, 0.5304], ["N", 0.149, 0.0589, 0.6593], ["N", 0.1947, 0.2272, 0.4955], ["O", 0.9693, 0.2478, 0.5498], ["Al", 0.8955, 0.2638, 0.5984], ["O", 0.3667, 0.4091, 0.7671], ["O", 0.3593, 0.4595, 0.5768], ["Ta", 0.8925, 0.8199, 0.9084], ["N", 0.066, 0.9979, 0.553], ["Ta", 0.526, 0.8577, 0.7459], ["Ta", 0.1906, 0.0405, 0.5113], ["Ta", 0.2564, 0.9349, 0.6815], ["Al", 0.0772, 0.3313, 0.5232], ["O", 0.5407, 0.5856, 0.4683], ["O", 0.5686, 0.6733, 0.9736], ["Al", 0.857, 0.4224, 0.9089], ["N", 0.3477, 0.9642, 0.8821], ["O", 0.5435, 0.2645, 0.9442], ["O", 0.9083, 0.6396, 0.6018], ["N", 0.1327, 0.1294, 0.8705], ["Ta", 0.6797, 0.1747, 0.9134], ["Al", 0.0387, 0.0125, 0.6144], ["O", 0.2199, 0.0368, 0.9588], ["O", 0.2262, 0.2345, 0.7225], ["Al", 0.2446, 0.2611, 0.8498]]}, "structure_after_r2scan": {"lattice_angstrom": [[10.88, 0.0, 0.0], [0.0, 10.88, 0.0], [0.0, 0.0, 31.167]], "sites_fractional": [["Si", 0.9711, 0.99, 0.4284], ["Si", 0.2754, 0.2743, 0.4507], ["Si", 0.0597, 0.5305, 0.4415], ["Si", 0.2256, 0.7798, 0.4343], ["Si", 0.5346, 0.9962, 0.4356], ["Si", 0.7129, 0.2328, 0.436], ["Si", 0.4611, 0.4918, 0.4393], ["Si", 0.7821, 0.7704, 0.4324], ["Si", 0.1476, 0.3786, 0.3973], ["Si", 0.374, 0.1198, 0.4025], ["Si", 0.1128, 0.8875, 0.3854], ["Si", 0.3679, 0.6427, 0.3956], ["Si", 0.6095, 0.3831, 0.3954], ["Si", 0.869, 0.1435, 0.3926], ["Si", 0.6372, 0.8697, 0.3882], ["Si", 0.8916, 0.6171, 0.3974], ["Si", 0.008, 0.2599, 0.3513], ["Si", 0.2555, 0.0083, 0.3498], ["Si", 0.9967, 0.7448, 0.3477], ["Si", 0.2548, 0.5079, 0.3496], ["Si", 0.4944, 0.2457, 0.3518], ["Si", 0.7552, 0.0062, 0.3476], ["Si", 0.5013, 0.7489, 0.3488], ["Si", 0.7514, 0.499, 0.3522], ["Si", 0.125, 0.125, 0.3054], ["Si", 0.375, 0.375, 0.3054], ["Si", 0.125, 0.625, 0.3054], ["Si", 0.375, 0.875, 0.3054], ["Si", 0.625, 0.125, 0.3054], ["Si", 0.875, 0.375, 0.3054], ["Si", 0.625, 0.625, 0.3054], ["Si", 0.875, 0.875, 0.3054], ["Si", 0.0, 0.0, 0.2618], ["Si", 0.25, 0.25, 0.2618], ["Si", 0.0, 0.5, 0.2618], ["Si", 0.25, 0.75, 0.2618], ["Si", 0.5, 0.0, 0.2618], ["Si", 0.75, 0.25, 0.2618], ["Si", 0.5, 0.5, 0.2618], ["Si", 0.75, 0.75, 0.2618], ["Si", 0.125, 0.375, 0.2182], ["Si", 0.375, 0.125, 0.2182], ["Si", 0.125, 0.875, 0.2182], ["Si", 0.375, 0.625, 0.2182], ["Si", 0.625, 0.375, 0.2182], ["Si", 0.875, 0.125, 0.2182], ["Si", 0.625, 0.875, 0.2182], ["Si", 0.875, 0.625, 0.2182], ["Si", 0.0, 0.25, 0.1745], ["Si", 0.25, 0.0, 0.1745], ["Si", 0.0, 0.75, 0.1745], ["Si", 0.25, 0.5, 0.1745], ["Si", 0.5, 0.25, 0.1745], ["Si", 0.75, 0.0, 0.1745], ["Si", 0.5, 0.75, 0.1745], ["Si", 0.75, 0.5, 0.1745], ["Si", 0.125, 0.125, 0.1309], ["Si", 0.375, 0.375, 0.1309], ["Si", 0.125, 0.625, 0.1309], ["Si", 0.375, 0.875, 0.1309], ["Si", 0.625, 0.125, 0.1309], ["Si", 0.875, 0.375, 0.1309], ["Si", 0.625, 0.625, 0.1309], ["Si", 0.875, 0.875, 0.1309], ["Si", 0.0027, 0.0016, 0.0867], ["Si", 0.2523, 0.2415, 0.0854], ["Si", 0.9995, 0.4993, 0.0855], ["Si", 0.2451, 0.7484, 0.0881], ["Si", 0.5024, 0.0022, 0.0871], ["Si", 0.7471, 0.2505, 0.0862], ["Si", 0.5024, 0.4994, 0.0866], ["Si", 0.748, 0.7471, 0.086], ["Si", 0.1199, 0.3624, 0.0432], ["Si", 0.3811, 0.1165, 0.0387], ["Si", 0.1256, 0.8733, 0.0424], ["Si", 0.3667, 0.6198, 0.0462], ["Si", 0.6271, 0.3771, 0.0396], ["Si", 0.8736, 0.1247, 0.0435], ["Si", 0.6186, 0.8726, 0.0436], ["Si", 0.8681, 0.6195, 0.0397], ["Si", 0.9777, 0.2605, 0.9963], ["Si", 0.2804, 0.9586, 0.9976], ["Si", 0.9688, 0.7765, 0.0016], ["Si", 0.2616, 0.4733, 0.0035], ["Si", 0.4779, 0.2781, 0.9963], ["Si", 0.7597, 0.9858, 0.002], ["Si", 0.4765, 0.755, 0.003], ["Si", 0.7673, 0.4755, 0.9909], ["N", 0.3743, 0.8475, 0.9736], ["O", 0.1528, 0.305, 0.7976], ["Al", 0.0981, 0.4402, 0.6265], ["O", 0.2561, 0.687, 0.8959], ["O", 0.852, 0.6783, 0.6928], ["O", 0.1457, 0.7685, 0.6983], ["O", 0.9212, 0.1048, 0.6283], ["O", 0.9379, 0.3607, 0.6282], ["Al", 0.6782, 0.3749, 0.8266], ["O", 0.5348, 0.9211, 0.4805], ["N", 0.8193, 0.5096, 0.5242], ["Ta", 0.5623, 0.1141, 0.6808], ["O", 0.3447, 0.2036, 0.8935], ["Al", 0.4156, 0.3976, 0.5298], ["N", 0.4139, 0.7075, 0.7444], ["Al", 0.2358, 0.4609, 0.8085], ["Al", 0.2499, 0.0797, 0.9099], ["N", 0.3971, 0.1667, 0.6413], ["Al", 0.3464, 0.2258, 0.7567], ["N", 0.5786, 0.9258, 0.6911], ["O", 0.9072, 0.9817, 0.8981], ["O", 0.4785, 0.4974, 0.9023], ["N", 0.4669, 0.8864, 0.8058], ["Ta", 0.4683, 0.537, 0.7661], ["O", 0.6561, 0.6783, 0.5634], ["N", 0.7265, 0.4994, 0.939], ["Al", 0.9693, 0.1295, 0.9047], ["Ta", 0.6451, 0.2637, 0.5391], ["Ta", 0.9662, 0.5662, 0.5458], ["O", 0.2891, 0.6896, 0.5483], ["Al", 0.0815, 0.2194, 0.7533], ["N", 0.9541, 0.7181, 0.8639], ["Ta", 0.4509, 0.0926, 0.5859], ["Ta", 0.0521, 0.6853, 0.6553], ["O", 0.0216, 0.0329, 0.4767], ["O", 0.7127, 0.5283, 0.6396], ["O", 0.8619, 0.8798, 0.9836], ["O", 0.5909, 0.0462, 0.6224], ["O", 0.6007, 0.0933, 0.5385], ["Al", 0.8591, 0.4684, 0.6626], ["Al", 0.5556, 0.5347, 0.6602], ["O", 0.5906, 0.4999, 0.804], ["O", 0.7776, 0.9082, 0.5372], ["O", 0.6234, 0.1155, 0.4436], ["O", 0.727, 0.7457, 0.9121], ["O", 0.3662, 0.3746, 0.9846], ["O", 0.3332, 0.9539, 0.7275], ["N", 0.8686, 0.9587, 0.7045], ["O", 0.7099, 0.7974, 0.6341], ["Al", 0.3819, 0.3381, 0.6162], ["O", 0.0927, 0.5353, 0.8137], ["O", 0.1531, 0.6521, 0.4577], ["O", 0.598, 0.0495, 0.8752], ["N", 0.0079, 0.7286, 0.5241], ["O", 0.0852, 0.4417, 0.5659], ["O", 0.7332, 0.2879, 0.7853], ["O", 0.5147, 0.8922, 0.5702], ["Al", 0.3888, 0.6015, 0.8731], ["O", 0.8316, 0.2374, 0.8997], ["N", 0.3212, 0.1244, 0.8089], ["O", 0.2137, 0.3249, 0.6342], ["N", 0.3503, 0.6008, 0.8148], ["Al", 0.7578, 0.5975, 0.7357], ["Ta", 0.1029, 0.6108, 0.9194], ["N", 0.8831, 0.8781, 0.452], ["O", 0.8817, 0.371, 0.978], ["O", 0.3095, 0.0404, 0.5546], ["N", 0.4754, 0.6668, 0.6301], ["Ta", 0.1752, 0.0124, 0.8181], ["O", 0.845, 0.5951, 0.7837], ["N", 0.0061, 0.7326, 0.9498], ["O", 0.4701, 0.4064, 0.6548], ["O", 0.7255, 0.7163, 0.4771], ["Ta", 0.5276, 0.8334, 0.6281], ["Ta", 0.9338, 0.5678, 0.8331], ["Ta", 0.9342, 0.8929, 0.5148], ["Ta", 0.4498, 0.0184, 0.8439], ["O", 0.5825, 0.2961, 0.8642], ["O", 0.0151, 0.5149, 0.6733], ["Al", 0.1799, 0.7392, 0.5148], ["O", 0.0133, 0.8355, 0.6271], ["O", 0.077, 0.0697, 0.7758], ["Ta", 0.7612, 0.8368, 0.6958], ["N", 0.7171, 0.1894, 0.6912], ["N", 0.3763, 0.3869, 0.4709], ["N", 0.677, 0.7628, 0.7474], ["N", 0.1806, 0.5322, 0.962], ["Al", 0.364, 0.8099, 0.9154], ["O", 0.1996, 0.8462, 0.8069], ["O", 0.0224, 0.1947, 0.9524], ["O", 0.7424, 0.2664, 0.5856], ["N", 0.1786, 0.6062, 0.6256], ["O", 0.363, 0.8927, 0.6391], ["N", 0.7063, 0.0681, 0.9591], ["O", 0.2964, 0.3931, 0.8568], ["Al", 0.3266, 0.6172, 0.5958], ["N", 0.224, 0.8735, 0.4808], ["O", 0.4858, 0.7227, 0.8929], ["O", 0.8032, 0.4492, 0.8538], ["Al", 0.7507, 0.6578, 0.6085], ["Ta", 0.6673, 0.5894, 0.5134], ["O", 0.9419, 0.2256, 0.7237], ["Al", 0.3326, 0.7609, 0.7959], ["O", 0.0418, 0.4627, 0.489], ["Al", 0.4472, 0.34, 0.8942], ["O", 0.737, 0.2704, 0.4868], ["O", 0.5877, 0.548, 0.7177], ["Al", 0.8713, 0.1121, 0.6845], ["N", 0.4606, 0.2589, 0.563], ["Al", 0.6173, 0.9338, 0.5279], ["Al", 0.2377, 0.1867, 0.664], ["O", 0.4757, 0.1711, 0.7301], ["Al", 0.6083, 0.6238, 0.9236], ["O", 0.9928, 0.4822, 0.896], ["Al", 0.7849, 0.2913, 0.734], ["O", 0.8025, 0.4432, 0.7148], ["O", 0.5791, 0.4318, 0.5314], ["N", 0.1535, 0.0421, 0.6563], ["N", 0.1944, 0.2182, 0.495], ["O", 0.9743, 0.2305, 0.547], ["Al", 0.8994, 0.2368, 0.595], ["O", 0.359, 0.3953, 0.766], ["O", 0.3543, 0.4639, 0.5767], ["Ta", 0.8813, 0.8109, 0.909], ["N", 0.0604, 0.979, 0.5537], ["Ta", 0.5224, 0.8433, 0.7463], ["Ta", 0.1823, 0.0328, 0.5122], ["Ta", 0.2412, 0.9085, 0.6821], ["Al", 0.0782, 0.3232, 0.522], ["O", 0.5283, 0.5815, 0.4739], ["O", 0.5563, 0.6627, 0.9744], ["Al", 0.845, 0.4118, 0.9097], ["N", 0.3318, 0.9508, 0.8813], ["O", 0.5308, 0.2578, 0.9447], ["O", 0.909, 0.6209, 0.6028], ["N", 0.1202, 0.1174, 0.8701], ["Ta", 0.6655, 0.1663, 0.9145], ["Al", 0.0374, 0.9907, 0.615], ["O", 0.2113, 0.0311, 0.9593], ["O", 0.218, 0.2208, 0.7205], ["Al", 0.2318, 0.2454, 0.848]]}, "definitions": "The barrier for holes is the channel's valence edge less the insulator's, and that for electrons is the insulator's conduction edge less the channel's. By our own rule, the glass's valence edge passes over one filled level for every 20 anions, which in oxides usually puts it 0.2 to 0.7 eV under the highest, and with nitrogen can put it further. Its conduction edge passes over up to as many empty levels that are spread over fewer than ten atoms.", "run_times": ["r²SCAN and HSE06 on the channel's crystal in our DFT code (8 atoms): 26 s on 16 vCPUs (Intel Xeon).", "melt, quench and vibrations of the glass with PET-MAD, 6 runs (114 atoms): 4,423 to 4,719 s each on 4 vCPUs (AMD EPYC).", "r²SCAN relaxation of the glass in our DFT code, 6 runs (114 atoms): 211 to 469 s each on 16 vCPUs (AMD EPYC, Intel Xeon).", "levels of the glass in our DFT code, once with HSE06 and twice with dielectric-dependent PBE0, 6 runs (114 atoms): 229 to 441 s each on 16 vCPUs (AMD EPYC, Intel Xeon).", "melt and quench of the insulator on the channel with PET-MAD, 10 runs (229 atoms): 650 to 1,356 s each on 16 vCPUs (AMD EPYC, Intel Xeon).", "r²SCAN relaxation of the stack in our DFT code, 10 runs (229 atoms): 103 to 203 s each on 16 vCPUs (AMD EPYC, Intel Xeon)."]}